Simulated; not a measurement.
{"formula": "Cu3Zn2Ga", "space_group": "Cmmm", "property": "relaxed structure and formation energy", "method": {"name": "r²SCAN", "program": "dft", "known_error": "On alloys and other crystals with few anions or none in our tests, it missed measured formation enthalpies by 0.05 eV per atom and volumes by 1.5% on average. Its competing phases and elements may have used any of our builds. Put on one zero, their energies agreed within 0.13 meV per atom in nine of ten, but about one magnetic run in fifty ended in another state."}, "notes": ["A learned potential took the relaxation's first steps, and DFT finished it. No distortion of lower symmetry was looked for, except any that an order of spins or orbitals brings, so the crystal may be unstable against one.", "The hull is built from a list of measured and predicted phases of these elements, in the same method. Most of those were relaxed by a learned potential and then loosely by DFT, which in a few left the potential's cell as it was.", "In our tests the cohesive energies of 22 transition metals missed by 0.4 eV per atom on average, and a compound carries its elements' errors in proportion.", "The states at the Fermi level are averaged over about 0.1 eV.", "A label such as Cu1 counts that element's sites, in the structure's order.", "The formation energy is relative to fcc Cu, hcp Zn and α-Ga.", "Our list of phases has no other structure of this formula, so none was compared."], "values": {"formation_energy_eV_per_atom": -0.095, "energy_above_hull_meV_per_atom": 28, "cohesive_energy_eV_per_atom": 3.01, "band_gap_eV": 0.0, "states_at_fermi_level_per_eV_per_atom": 0.19, "unenhanced_sommerfeld_coefficient_mJ_per_K2_per_mol_of_atoms": 0.45, "density_g_per_cm3": 8.56, "volume_Å3_per_atom": 12.64, "magnetic_order": "none", "dimensions_of_bonding": 3, "is_polar": false, "nearest_neighbours_Å": {"Cu–Zn": 2.53, "Cu–Ga": 2.54}, "neighbours": {"Cu1": "4 Ga at 2.54 Å, 4 Zn at 2.56 Å and 4 Cu at 2.89 Å", "Cu2": "6 Zn (2 at 2.53 and 4 at 2.54 Å), 2 Ga at 2.54 Å and 4 Cu (2 at 2.89 and 2 at 2.91 Å)", "Zn": "8 Cu (2 at 2.53, 4 at 2.54 and 2 at 2.56 Å), 2 Zn at 2.86 Å and 2 Ga at 2.91 Å", "Ga": "8 Cu at 2.54 Å and 4 Zn at 2.91 Å"}, "shortest_distances_of_other_pairs_Å": {"Ga–Ga": 3.02}, "lowest_mixture_of_other_formulas": [{"formula": "Cu5Zn8", "space_group": "I-43m", "share_of_atoms": 0.542, "formation_energy_eV_per_atom": -0.126, "structure_is_from": "the Materials Project"}, {"formula": "Cu10Ga7", "space_group": "C2/m", "share_of_atoms": 0.246, "formation_energy_eV_per_atom": -0.121, "structure_is_by_analogy": true}, {"formula": "Cu9Ga4", "space_group": "P-43m", "share_of_atoms": 0.212, "formation_energy_eV_per_atom": -0.118, "structure_is_from": "the Materials Project"}], "energy_above_that_mixture_meV_per_atom": 28}, "structure": {"cell": {"a": 4.093, "b": 12.291, "c": 3.015}, "sites": [["Cu", "2a", 0, 0, 0], ["Cu", "4i", 0, 0.3339, 0], ["Zn", "4j", 0, 0.1686, 0.5], ["Ga", "2c", 0.5, 0, 0.5]], "relaxed_in": "r²SCAN", "before_relaxation": {"source": "a calculated one from the Alexandria database", "space_group": "Cmmm", "cell": {"a": 4.039, "b": 12.222, "c": 3.224}, "sites": [["Cu", "2a", 0, 0, 0], ["Cu", "4i", 0, 0.3339, 0], ["Zn", "4j", 0, 0.1685, 0.5], ["Ga", "2c", 0.5, 0, 0.5]]}}, "notes_on_the_results": {"notes": ["No lower state came from starting with parallel spins."]}, "run_times": {"relaxation_and_ground_state": ["The learned potential PET-MAD, first guess at the structure, which DFT may not use (6 atoms): 12 s on 4 vCPUs (AMD EPYC).", "r²SCAN single point, 5 runs (6 atoms): from 7 s (384 k-points, light settings) to 14 s (1,056 k-points) on 4 vCPUs, summing to 50 s.", "r²SCAN relaxation (6 atoms, 480 k-points, 7 steps): 16 s on 4 vCPUs (AMD EPYC).", "r²SCAN relaxation (6 atoms, 1,056 k-points, 8 steps): 19 s on 16 vCPUs (AMD EPYC).", "r²SCAN single point with band energies (6 atoms, 560 k-points, bands at 432 k-points): 6 s on 16 vCPUs (AMD EPYC).", "Together these used 12 vCPU-minutes."]}}